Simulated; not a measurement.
{"film": "Rh", "face": "Rh(111)", "precursor": "Rh(EtCp)(chd)", "co_reactants": ["NH3"], "abbreviations": {"EtCpH": "1-ethylcyclopentadiene, C7H10", "EtCp": "ethylcyclopentadienyl, C7H9", "chd": "1,3-cyclohexadiene, C6H8", "C6H6": "benzene, C6H6"}, "about": "A calculated cycle of thermal atomic layer deposition (ALD), in growth on one face of the film itself, so it says nothing of nucleation on another material. Its values are calculated, and use a measurement only where they say so. The precursor and the process may never have been tried, and volatility wasn't calculated. * marks an adsorbed species, (g) a gas and (s) a solid. Formulas show which atoms are joined, and no multiple bonds.", "caveat": "In rev-vdW-DF2's tests of this slab with Cl, CO and an adatom, a finer k-mesh than the energies' moved an energy of adsorption by up to 0.01 eV (0.6%), a wider cell (where the site was the same) by 0.04 eV (2.1%), and more held layers by 0.06 eV (3.0%), where the percentages are of those energies' mean size. The clean slab has no moment in rev-vdW-DF2, but r²SCAN+rVV10 has a magnetic state that is 3 meV an atom lower, which isn't used.", "series": ["Thermal ALD on Rh(111) with NH3, in which the metal's precursor changes", "Thermal ALD on Rh(111) from Rh(EtCp)(chd), in which the co-reactant changes", "Thermal ALD from Rh(EtCp)(chd) and NH3, in which the film or its face changes"], "conditions": "Rh(EtCp)(chd) at 10 Pa for 2 s, then NH3 at 100 Pa for 10 s, each followed by 5 s in vacuum.", "method": {"slab": "The slab was cut from the crystal at rev-vdW-DF2's lattice (a = 3.811 Å), and is 6.6 Å thick, with its lowest 50% of atoms held.", "dft": "Plane-wave PAW DFT in our DFT code. Each adsorbed fragment and each step was calculated alone on a slab about 11 to 14 Å wide. Learned potentials proposed poses and paths, and rev-vdW-DF2 gave the structures and the adsorbates' harmonic vibrations. r²SCAN+rVV10, optB88-vdW and RPBE are single points on those. optB88-vdW is close kin to rev-vdW-DF2, so their agreement shows little. RPBE has no dispersion, and can leave a molecule unbound on those structures, which acts as a false barrier to its landing, so its kinetics means little for bulky precursors.", "network": "The steps were listed by rule: the loss of each ligand, the scissions of small fragments, chosen transfers of H and of ligands, and the ways to volatile products. A step outside that list may be faster. A metal complex or silane that any of our cycles doses is taken only in the pose in which it lands, even where a step makes it on the face. Some have a form that is lower by 0.2 to about 2 eV, so such a step can be far too slow. A larger ligand breaks down only by the one or two routes that a rough search with the learned potential PET-MAD found easiest, and takes H in one order. That choice matters: for one Ru precursor, adding other cycles' carbon fragments cut the growth 7 to 600 times, and the precursor's own deposition thousands of times.", "rates": "Harmonic transition-state theory, on the adsorbates' own modes less a saddle's lowest, with those under 50 cm⁻¹ raised to that, and ideal gases with their full entropy. There's no tunnelling, and equivalent paths count once. Diffusion and a molecule's landing in its adsorbed state are assumed to have no barrier. An atom joins or leaves a solid, with no barrier, as a bare adatom. On a flat face a lone one usually lies well above the solid, so the last ligand may leave more easily at a real step or island. A metal atom can also do so with one of the face's O, as at a kink, and in a further run with one halogen. Either can give etching, which may or may not be real. Where DFT's layers of a compound film's own elements, or of Al or Zn, gather into islands, atoms also pass straight between those and the solids, which can speed etching as well as growth, though a step's values are a lone adatom's. Other atoms first have to leave theirs.", "simulation": "Our own mean-field rate equations, with 15 sites a nm² and nothing fitted to measurements, ran from the clean face for up to 100 cycles. Residues can go on building up for thousands, so even a growth that isn't marked as still changing may later fall, or stop. By-products never return, one with a metal, Si or B but no C or H leaves no faster than its vapour pressure in that functional allows (where it isn't also a reactant, and the calculated solids and 100 Pa of O2 can make it up; RPBE's is often many powers of ten above the others', and can give false etching), and the face keeps its structure. In a cycle, residues stay on top and block the face, and a solid that their chemical potentials favour is only noted. The precursor was also run by itself, on the steps that all its cycles on this face share, and once more with its metal's carbides, nitrides, oxides and phosphides free to grow and one atomic layer of the film within reach. Any carbon of its own can also become graphite, with no barrier, in a third such run, and in no other. In those three its own O, and its N except on a nitride, are crowded as its other fragments are. No other solid has a surface of its own, so the model can miss the growth of an oxide that ends a real window. The cycles ended sooner only where they repeated exactly, or were very slow to integrate. Any others are marked as still changing if their deposit varied by over 5% plus 0.005 atoms a nm² in the last 30, unless they swing. A swing's mean can depend on the time steps. Bare foreign adatoms that are under 1e-20 a site name no solid, unless the face also holds islands of them, or bare carbon chains.", "crowding": "A fragment's binding weakens as in DFT's layers of it, or of one with the same two or more atoms other than H, and steeply beyond the densest, which a small cell can make too sharp for a large ligand. Any other, and NH3, is raised by the layer's spreading pressure times its van der Waals footprint, and if it's volatile by at most its binding. Any attraction in DFT's layers is left out, unless single atoms gather into islands. A gas with a calculated vapour pressure counts as volatile above 1e-4 Pa, a sharp switch that can itself start or stop the growth. Only this cycle's own layers lend their curves, so another cycle on this face may crowd the same fragment differently. A molecule that may lie on top of the layer takes almost no room, so one that evaporates slowly can pile up past a layer. A metal complex's saddle is raised as its reactants are, and any other by the mean of its two sides. There are no hydrogen bonds between unlike species, so NH3 and H2O are hindered too much. In 5678 of our rev-vdW-DF2 calculations of a fragment or a saddle in a layer of another, made after this rule was chosen, the mean rise was 0.52 eV, and 0.80 eV by this rule, whose mean error was 0.50 eV (77% of the rises' mean size). 40% of those layers were of O, CO, Cl or F, and 75% on pure metals. A full layer can jam, since a step's products need their whole size in it, which can give a false lack of growth. Growth can be very sensitive to those sizes: making one residue 7% smaller cut one cycle's a hundredfold, and giving fragments that differ only in H their own sizes, in place of one, moved some onsets by over 200 K, in several functionals alike. The model also assumes that H crowds only H, that bare metal atoms crowd only each other, that a co-reactant's own O, N, halogen, Si, B, Al or Zn species crowd only each other (but for O beside a halide or oxide precursor), and that all the rest crowd each other. In DFT's layers those groups do crowd each other. The assumption stands in for a real layer's defects and for reactions on top of it, so the groups' amounts can add up to more than a real face holds. One further run has a single group. Where a layer was calculated in two cells, and its lone fragment binds more strongly in the wider one than in the narrower, that gain is left out, as is any smaller repulsion."}, "checks_against_measurements": ["This model missed our pass mark against published processes (70% of each outcome right, and temperatures within 50 K, better than guessing their median and 75% in order). So did an earlier version, whose cases guided its changes. It ran at its own doses, on flat faces, and is fitted to no case, but wasn't built blind to any. Growth counted, self-limited or not, at any temperature that the paper tried, unless one foreign solid stayed favoured. The figures are rev-vdW-DF2's. Its new cases are too few for a pass. Of 6 processes that grew the metal, it grew it in 3, but all of those are just old cases with one more dose. In 6 that grew an oxide or a nitride, it grew no metal, but nothing else either. For 7 precursors, its temperatures of decomposition were a mean 219 K from the published ones (42% of the absolute temperature; +162 K with its sign), or 120 K (23%; +40 K) if their carbon can become graphite, against 85 K for guessing their median. Many of the published ones are only upper bounds, and one is disputed. On the old cases, which are no test of the changes, it grew the metal in 19 of the 24 that did (RPBE in 4, and rev-vdW-DF2 in 2 if every adsorbate crowds every other), and wrongly in 3 of the 11 that didn't. It was off by 78 K (16%; +58 K) in 18 lowest reported temperatures of growth, against 47 K for guessing, and by 267 K (50%; +255 K) in 8 of decomposition, or 126 K (24%; +37 K) with graphite, against 86 K. Temperatures outside 50 to 650 °C count as those ends, and without graphite 9 of the 15 precursors didn't decompose below 650 °C. Most of the processes that grew the metal burn the ligands of Ru, Rh or Ir, and none confirms the model's growth from a chloride, or of a silicide or an aluminide.", "Against the tabulated enthalpies of 26 whole reactions of 12 precursors (halides, carbonyls and RuO₄), for each molecule of precursor, the mean absolute error was 1.57 eV (47% of the mean size) in rev-vdW-DF2, 1.59 (47%) in r²SCAN+rVV10, 1.94 (57%) in optB88-vdW and 1.76 (52%) in RPBE. Every one was too far uphill in every method, so the methods' spread doesn't show this error. VASP repeated three of them in all but RPBE, and was a further 0.05 to 0.36 eV uphill (2% to 13% of the error). In rev-vdW-DF2, 93 differences between them of over 0.3 eV (5.1 on average) were 15% off, and 95% had the right sign. So rev-vdW-DF2 missed our pass mark (0.5 eV and 15%). For 3 that burn two precursors' ligands, the mean absolute error was 5.53 eV (8.9% of the mean size) in rev-vdW-DF2, 4.46 (7.1%) in r²SCAN+rVV10, 5.67 (9.1%) in optB88-vdW and 4.88 (7.8%) in RPBE. So rev-vdW-DF2 missed our pass mark (the same).", "Against 15 barriers of small molecules on Ru, Rh, Ir and NiAl, derived from measurements (three are those of functionals that match molecular beams, one of them RPBE), the mean absolute error was 0.41 eV (46% of the mean size) in rev-vdW-DF2, 0.50 (55%) in r²SCAN+rVV10, 0.35 (39%) in optB88-vdW and 0.16 (18%) in RPBE. On average rev-vdW-DF2 put the 7 from the gas 0.56 eV (77%) too low, the 5 splittings on the surface 0.29 eV (31%) too low and the 3 recombinations 0.28 eV (22%) too high. In rev-vdW-DF2, 29 differences between them of over 0.2 eV (0.87 on average) were 58% off, and 86% had the right sign. So rev-vdW-DF2 missed our pass mark (0.2 eV and 25%, with differences under 50% off and 85% right in sign). RPBE met it. Trends between faces are barely tested. No measured case had a halogen, a precursor or a large ligand, or was on Mo or a silicide.", "Against 9 binding energies of H, O and small molecules on Ru, Rh and Ir, derived from measurements, the mean absolute error was 0.33 eV (29% of the mean size) in rev-vdW-DF2, 0.49 (43%) in r²SCAN+rVV10, 0.33 (29%) in optB88-vdW and 0.29 (25%) in RPBE. In rev-vdW-DF2, all of them were too strong. RPBE's error is mostly that of NH₃ and two alkanes, which it binds too weakly or not at all. In rev-vdW-DF2, 7 differences between them of over 0.2 eV (0.61 on average) were 25% off, and 100% had the right sign. So rev-vdW-DF2 missed our pass mark (0.2 eV and 25%, with differences under 50% off and 85% right in sign). Trends between faces are barely tested. No measured case had a halogen, a precursor or a large ligand, or was on Mo or a compound."], "this_network": {"fragments": 87, "steps": {"with a saddle": 114, "with an estimated top": 2}, "layers": 13}, "how_steps_are_given": "Each functional's list is the reaction energy and the barrier (electronic, in eV), and log10 of the rate constant per second at 200, 300 and 400 °C. All are for the bare face, and count from reactants that lie apart, so crowding changes them. A rate is the constant times each reactant's coverage, and a landing's is for one site at its dose's pressure. The bonds and the prefactor are rev-vdW-DF2's, and the prefactor goes with the electronic barrier at 300 °C. The lists of fastest steps rank only scissions, chosen transfers and desorption, and not additions or most other reverse steps, which may be faster.", "cycle": {"simulation": "rev-vdW-DF2's at 400 °C", "outcome": "self-limited growth", "its last cycle's balance for each Rh atom, to two figures, without traces but with side reactions, which an endless supply of gas can make huge": "Rh(EtCp)(chd)(g) + 15 NH3(g) → Rh(s) + 0.15 C6H6(g) + 12 HCN(g) + 24 H2(g) + 1.4 N2(g)", "route": "One closed route along that cycle's net flows, for one unit of Rh. Others run beside it, so its net reaction needn't be the balance.", "net": {"reaction": "Rh(EtCp)(chd)(g) + 13 NH3(g) → Rh(s) + 13 HCN(g) + 43/2 H2(g)", "electronic energy, and free energy at 200, 300 and 400 °C with each gas at 1 bar, in eV": {"rev-vdW-DF2": [28.03, 9.82, 7.06, 4.24], "r²SCAN+rVV10": [31.21, 13.0, 10.25, 7.43], "optB88-vdW": [26.54, 8.33, 5.57, 2.76], "RPBE": [26.16, 7.95, 5.19, 2.37]}, "agreement": "The functionals agree on the sign at 300 °C, where they differ by up to 5.06 eV, or 72% of its mean size.", "by_other_methods": {"about": "Enthalpy at 298 K, partly from measurement. The gases and the solid's free atoms are in each method, in Gaussians, with rev-vdW-DF2's vibrations. The atoms condense by their elements' measured enthalpies of sublimation (CRC Handbook, 2000), and a compound forms from its elements in rev-vdW-DF2. It has no spin–orbit coupling, whose lowering of a heavy atom would put deposition further downhill. No rate or simulation uses it. Against the tabulated enthalpies of 12 reductions of gaseous halides and oxides by H₂, the mean absolute error was 0.46 eV (20% of the mean size) in ωB97M-V, 0.55 (23%) in ωB97M(2) and 0.35 (15%) in CCSD(T). So ωB97M-V missed our pass mark (0.5 eV and 15%). On the 26 reactions by which the slabs' methods were checked, the mean absolute error was 0.72 eV (21% of the mean size) in ωB97M-V, 0.85 (25%) in ωB97M(2) and 0.32 (9.4%) in CCSD(T). On the 3 that burn ligands, the mean absolute error was 1.68 eV (2.7% of the mean size) in ωB97M-V, 1.68 (2.7%) in ωB97M(2) and 0.32 (2.1%) in CCSD(T) (on the 1 that gave a value). No scored case had Rh or Ir.", "enthalpy_at_25_°C_eV": {"CCSD(T)": 22.05, "ωB97M-V": 23.43, "ωB97M(2)": 23.01}}}, "doses": [{"dose": "Rh(EtCp)(chd)", "sum": "Rh(EtCp)(chd)(g) → Rh(s) + 5/3 CCHCHC(C)CHC* + 1/3 CCHCHC* + 17/3 H2(g)", "steps": [{"step": "Rh(EtCp)(chd)(g) → Rh(EtCp)(chd)*", "rev-vdW-DF2": [-1.5, 0.0, 3.7, 3.6, 3.6], "r²SCAN+rVV10": [-1.91, 0.0, 3.7, 3.6, 3.6], "optB88-vdW": [-1.52, 0.0, 3.7, 3.6, 3.6], "RPBE": [0.54, 0.54, -6.9, -5.8, -5.0]}, {"step": "Rh(EtCp)(chd)* → Rh(cyclo[C(CHCH3)CHCHCHCH])(chd)* + H*", "rev-vdW-DF2": [-2.14, 0.36, 10.4, 10.8, 11.2], "r²SCAN+rVV10": [-2.43, 0.32, 10.8, 11.2, 11.5], "optB88-vdW": [-2.07, 0.45, 9.4, 10.1, 10.5], "RPBE": [-0.86, 0.55, 8.3, 9.1, 9.7], "bonds_at_the_saddle": "C–H 1.43 Å", "log10_prefactor": 14.0}, {"step": "Rh(cyclo[C(CHCH3)CHCHCHCH])(chd)* → Rh(chd)* + cyclo[C(CHCH3)CHCHCHCH]*", "rev-vdW-DF2": [-0.38, 6.9, 8.1, 8.9], "r²SCAN+rVV10": [-0.34, 0.6, 6.9, 8.1, 8.9], "optB88-vdW": [-0.37, 0.62, 6.8, 8.0, 8.8], "RPBE": [-1.04, 0.57, 7.3, 8.4, 9.1], "bonds_at_the_saddle": "Rh–C 3.06 Å", "log10_prefactor": 13.4}, {"step": "Rh(chd)* → Rh(cyclo[CH2CHCHCHCHCH])* + H*", "rev-vdW-DF2": [-0.45, 0.58, 6.8, 7.7, 8.3], "r²SCAN+rVV10": [-0.64, 0.51, 7.5, 8.3, 8.8], "optB88-vdW": [-0.33, 0.63, 6.2, 7.2, 7.9], "RPBE": [0.3, 1.04, 1.8, 3.5, 4.8], "bonds_at_the_saddle": "C–H 1.18 Å", "log10_prefactor": 12.7}, {"step": "Rh(cyclo[CH2CHCHCHCHCH])* → Rh* + cyclo[CH2CHCHCHCHCH]*", "note": "Its top is the highest of several saddles.", "rev-vdW-DF2": [-0.04, 0.8, 4.4, 5.8, 6.9], "r²SCAN+rVV10": [-0.05, 0.88, 3.5, 5.1, 6.2], "optB88-vdW": [-0.01, 0.79, 4.4, 5.9, 6.9], "RPBE": [0.1, 0.73, 5.1, 6.4, 7.3], "bonds_at_the_saddle": "Rh–C 2.10 Å", "log10_prefactor": 12.8}, {"step": "cyclo[C(CHCH3)CHCHCHCH]* → cyclo[C(CHCH2)CHCHCHCH]* + H*", "rev-vdW-DF2": [-0.15, 0.6, 7.4, 8.3, 9.0], "r²SCAN+rVV10": [-0.24, 0.57, 7.7, 8.6, 9.2], "optB88-vdW": [-0.04, 0.71, 6.2, 7.4, 8.2], "RPBE": [0.04, 0.75, 5.9, 7.1, 7.9], "bonds_at_the_saddle": "C–H 1.34 Å", "log10_prefactor": 13.6}, {"step": "cyclo[C(CHCH2)CHCHCHCH]* → cyclo[C(CHCH)CHCHCHCH]* + H*", "rev-vdW-DF2": [0.0, 0.54, 8.7, 9.5, 10.0], "r²SCAN+rVV10": [-0.07, 0.51, 9.0, 9.7, 10.2], "optB88-vdW": [0.11, 0.64, 7.6, 8.5, 9.2], "RPBE": [0.12, 0.66, 7.4, 8.4, 9.1], "bonds_at_the_saddle": "C–H 1.61 Å", "log10_prefactor": 14.2}, {"step": "cyclo[C(CHCH)CHCHCHCH]* → cyclo[C(CHC)CHCHCHCH]* + H*", "rev-vdW-DF2": [0.0, 0.55, 8.5, 9.3, 9.9], "r²SCAN+rVV10": [-0.05, 0.56, 8.4, 9.3, 9.9], "optB88-vdW": [0.05, 0.62, 7.8, 8.8, 9.4], "RPBE": [0.02, 0.59, 8.0, 9.0, 9.6], "bonds_at_the_saddle": "C–H 1.59 Å", "log10_prefactor": 14.2}, {"step": "cyclo[C(CHC)CHCHCHCH]* → CHCHCHC(CH)CHC*", "rev-vdW-DF2": [0.55, 1.17, 0.9, 3.0, 4.5], "r²SCAN+rVV10": [0.51, 1.19, 0.7, 2.8, 4.3], "optB88-vdW": [0.66, 1.26, -0.1, 2.2, 3.8], "RPBE": [0.67, 1.26, -0.1, 2.2, 3.8], "bonds_at_the_saddle": "C–C 1.99 Å", "log10_prefactor": 13.3}, {"step": "CHCHCHC(CH)CHC* → CCHCHC(CH)CHC* + H*", "rev-vdW-DF2": [-0.14, 0.44, 9.7, 10.4, 10.8], "r²SCAN+rVV10": [-0.21, 0.41, 10.0, 10.6, 11.0], "optB88-vdW": [-0.07, 0.51, 9.0, 9.8, 10.3], "RPBE": [-0.1, 0.49, 9.2, 9.9, 10.5], "bonds_at_the_saddle": "C–H 1.59 Å", "log10_prefactor": 14.2}, {"step": "cyclo[CH2CHCHCHCHCH]* → C6H6* + H*", "rev-vdW-DF2": [-0.6, 0.34, 10.4, 10.8, 11.2], "r²SCAN+rVV10": [-0.66, 0.33, 10.4, 10.9, 11.2], "optB88-vdW": [-0.53, 0.43, 9.5, 10.1, 10.5], "RPBE": [-0.47, 0.44, 9.3, 10.0, 10.4], "bonds_at_the_saddle": "C–H 1.51 Å", "log10_prefactor": 13.8}, {"step": "CCHCHC(CH)CHC* → CCHCHC(C)CHC* + H*", "rev-vdW-DF2": [-0.15, 0.42, 10.3, 10.9, 11.3], "r²SCAN+rVV10": [-0.17, 0.44, 10.0, 10.7, 11.1], "optB88-vdW": [-0.15, 0.42, 10.2, 10.8, 11.3], "RPBE": [-0.29, 0.3, 11.5, 11.9, 12.2], "bonds_at_the_saddle": "C–H 1.59 Å", "log10_prefactor": 14.6}, {"step": "C6H6* → cyclo[CCHCHCHCHCH]* + H*", "rev-vdW-DF2": [0.63, 1.13, 3.0, 4.9, 6.2], "r²SCAN+rVV10": [0.56, 1.11, 3.2, 5.1, 6.4], "optB88-vdW": [0.72, 1.22, 2.1, 4.1, 5.5], "RPBE": [0.7, 1.21, 2.2, 4.2, 5.6], "bonds_at_the_saddle": "C–H 1.72 Å", "log10_prefactor": 14.8}, {"step": "cyclo[CCHCHCHCHCH]* → cyclo[CCCHCHCHCH]* + H*", "rev-vdW-DF2": [0.38, 1.03, 4.0, 5.8, 7.1], "r²SCAN+rVV10": [0.47, 1.14, 2.8, 4.8, 6.2], "optB88-vdW": [0.28, 0.94, 5.0, 6.6, 7.8], "RPBE": [-0.12, 0.56, 9.0, 9.9, 10.6], "bonds_at_the_saddle": "C–H 1.47 Å", "log10_prefactor": 14.8}, {"step": "cyclo[CCCHCHCHCH]* → CCHCHCHCHC*", "rev-vdW-DF2": [-0.56, 0.77, 5.6, 6.9, 7.9], "r²SCAN+rVV10": [-0.77, 0.78, 5.4, 6.8, 7.8], "optB88-vdW": [-0.36, 0.84, 4.8, 6.3, 7.3], "RPBE": [-0.05, 0.8, 5.2, 6.6, 7.6], "bonds_at_the_saddle": "C–C 1.95 Å", "log10_prefactor": 13.7}, {"step": "CCHCHCHCHC* → CCHCHCCHC* + H*", "rev-vdW-DF2": [0.15, 0.88, 6.1, 7.5, 8.4], "r²SCAN+rVV10": [0.08, 0.96, 5.3, 6.8, 7.8], "optB88-vdW": [0.28, 0.93, 5.6, 7.1, 8.1], "RPBE": [0.29, 0.82, 6.7, 8.0, 8.9], "bonds_at_the_saddle": "C–H 1.54 Å", "log10_prefactor": 15.2}, {"step": "CCHCHCCHC* → CHCCHCHC* + C*", "times": "1/3", "rev-vdW-DF2": [0.24, 1.34, -0.4, 2.0, 3.8], "r²SCAN+rVV10": [0.23, 1.43, -1.3, 1.3, 3.1], "optB88-vdW": [0.16, 1.23, 0.8, 3.0, 4.6], "RPBE": [0.08, 1.16, 1.5, 3.6, 5.1], "bonds_at_the_saddle": "C–C 2.15 Å", "log10_prefactor": 13.8}, {"step": "CHCCHCHC* → CCHCHC* + CH*", "times": "1/3", "rev-vdW-DF2": [-0.42, 0.83, 4.2, 5.6, 6.7], "r²SCAN+rVV10": [0.8, 4.5, 5.9, 6.9], "optB88-vdW": [-0.27, 0.89, 3.6, 5.1, 6.3], "RPBE": [-0.22, 0.88, 3.6, 5.2, 6.3], "bonds_at_the_saddle": "C–C 2.35 Å", "log10_prefactor": 13.0}, {"step": "CH* → C* + H*", "times": "1/3", "rev-vdW-DF2": [0.28, 1.03, 3.5, 5.2, 6.4], "r²SCAN+rVV10": [0.17, 0.98, 3.9, 5.6, 6.8], "optB88-vdW": [0.35, 1.09, 2.8, 4.6, 5.9], "RPBE": [0.37, 1.1, 2.7, 4.5, 5.9], "bonds_at_the_saddle": "C–H 1.61 Å", "log10_prefactor": 14.2}, {"step": "CCHCHCCHC* + C* → CCHCHC(C)CHC*", "times": "2/3", "rev-vdW-DF2": [-0.17, 1.01, 2.2, 4.1, 5.4], "r²SCAN+rVV10": [0.02, 1.21, 0.1, 2.4, 4.0], "optB88-vdW": [-0.27, 0.92, 3.2, 4.9, 6.2], "RPBE": [-0.36, 0.86, 3.8, 5.4, 6.6], "bonds_at_the_saddle": "C–C 2.33 Å", "log10_prefactor": 13.0}, {"step": "2 H* → H2*, with no saddle by assumption", "times": "17/3", "note": "Many starts of H2* fell apart as they relaxed on the learned potential PET-MAD, so the simulation lets it split and rejoin with no saddle, beside any path that has one. DFT didn't test that.", "reaction_energy_eV": {"rev-vdW-DF2": 0.57, "r²SCAN+rVV10": 0.62, "optB88-vdW": 0.53, "RPBE": 0.53}}, {"step": "H2* → H2(g)", "times": "17/3", "rev-vdW-DF2": [0.47, 0.47, 9.4, 10.2, 10.7], "r²SCAN+rVV10": [0.65, 0.65, 7.4, 8.6, 9.3], "optB88-vdW": [0.39, 0.39, 10.3, 10.9, 11.3], "RPBE": [0.22, 0.22, 12.0, 12.3, 12.6], "log10_prefactor": 14.3}, {"step": "Rh* → Rh(s)", "reaction_energy_eV": {"rev-vdW-DF2": -1.55, "r²SCAN+rVV10": -1.62, "optB88-vdW": -1.47, "RPBE": -1.36}}]}, {"dose": "NH3", "sum": "5/3 CCHCHC(C)CHC* + 1/3 CCHCHC* + 13 NH3(g) → 13 HCN(g) + 95/6 H2(g)", "steps": [{"step": "CCHCHC(C)CHC* → CCHCHCCHC* + C*", "times": "5/3", "rev-vdW-DF2": [0.17, 1.19, 0.7, 2.9, 4.4], "r²SCAN+rVV10": [-0.02, 1.19, 0.7, 2.8, 4.4], "optB88-vdW": [0.27, 1.19, 0.7, 2.9, 4.4], "RPBE": [0.36, 1.22, 0.4, 2.6, 4.1], "bonds_at_the_saddle": "C–C 2.33 Å", "log10_prefactor": 13.3}, {"step": "CCHCHCCHC* → CHCCHCHC* + C*", "times": "5/3", "values": "as above"}, {"step": "CHCCHCHC* → CCHCHC* + CH*", "times": "5/3", "values": "as above"}, {"step": "CCHCHC* → CHCHC* + C*", "times": "2", "rev-vdW-DF2": [0.54, 1.53, -2.7, 0.0, 2.0], "r²SCAN+rVV10": [0.39, 1.54, -2.8, 0.0, 1.9], "optB88-vdW": [0.56, 1.56, -3.1, -0.3, 1.7], "RPBE": [0.59, 1.58, -3.3, -0.4, 1.6], "bonds_at_the_saddle": "C–C 2.08 Å", "log10_prefactor": 13.5}, {"step": "CHCHC* → CCHC* + H*", "times": "2", "rev-vdW-DF2": [0.23, 0.75, 6.4, 7.6, 8.4], "r²SCAN+rVV10": [0.19, 0.75, 6.4, 7.6, 8.4], "optB88-vdW": [0.32, 0.84, 5.5, 6.8, 7.8], "RPBE": [0.29, 0.81, 5.8, 7.1, 8.0], "bonds_at_the_saddle": "C–H 1.63 Å", "log10_prefactor": 14.2}, {"step": "CCHC* → CHC* + C*", "times": "2", "rev-vdW-DF2": [-0.02, 1.13, 2.1, 4.2, 5.6], "r²SCAN+rVV10": [-0.18, 1.13, 2.2, 4.2, 5.6], "optB88-vdW": [0.04, 1.13, 2.2, 4.2, 5.6], "RPBE": [0.07, 1.18, 1.6, 3.7, 5.2], "bonds_at_the_saddle": "C–C 2.15 Å", "log10_prefactor": 14.1}, {"step": "NH3(g) → NH3*", "times": "13", "rev-vdW-DF2": [-1.14, 0.0, 5.3, 5.2, 5.2], "r²SCAN+rVV10": [-1.26, 0.0, 5.3, 5.2, 5.2], "optB88-vdW": [-1.13, 0.0, 5.3, 5.2, 5.2], "RPBE": [-0.59, 0.0, 5.3, 5.2, 5.2]}, {"step": "CHC* → CH* + C*", "times": "2", "rev-vdW-DF2": [-0.45, 0.87, 3.6, 5.2, 6.3], "r²SCAN+rVV10": [-0.57, 0.85, 3.9, 5.4, 6.5], "optB88-vdW": [-0.45, 0.86, 3.7, 5.2, 6.3], "RPBE": [-0.42, 0.87, 3.6, 5.1, 6.3], "bonds_at_the_saddle": "C–C 2.29 Å", "log10_prefactor": 12.8}, {"step": "CH* → C* + H*", "times": "11/3", "values": "as above"}, {"step": "NH3* + N* → NH2* + NH*", "times": "13", "rev-vdW-DF2": [0.05, 1.18, 1.1, 3.0, 4.3], "r²SCAN+rVV10": [0.06, 1.26, 0.1, 2.2, 3.7], "optB88-vdW": [0.04, 1.16, 1.2, 3.1, 4.4], "RPBE": [0.16, 1.21, 0.7, 2.6, 4.0], "bonds_at_the_saddle": "N–H 1.15 Å, N–H 1.61 Å", "log10_prefactor": 13.3}, {"step": "NH2* → NH* + H*", "times": "13", "rev-vdW-DF2": [-0.28, 0.91, 5.2, 6.6, 7.6], "r²SCAN+rVV10": [-0.34, 0.91, 5.1, 6.5, 7.6], "optB88-vdW": [-0.22, 0.98, 4.4, 6.0, 7.1], "RPBE": [-0.19, 1.01, 4.0, 5.7, 6.8], "bonds_at_the_saddle": "N–H 1.41 Å", "log10_prefactor": 14.6}, {"step": "NH* → H* + N*", "times": "26", "rev-vdW-DF2": [0.08, 1.17, 2.4, 4.3, 5.7], "r²SCAN+rVV10": [-0.01, 1.18, 2.2, 4.2, 5.6], "optB88-vdW": [0.15, 1.23, 1.8, 3.8, 5.3], "RPBE": [0.13, 1.2, 2.0, 4.0, 5.4], "bonds_at_the_saddle": "N–H 1.46 Å", "log10_prefactor": 14.6}, {"step": "C* + N* → CN*", "times": "13", "rev-vdW-DF2": [0.47, 1.88, -6.2, -2.8, -0.4], "r²SCAN+rVV10": [0.58, 2.05, -8.1, -4.3, -1.6], "optB88-vdW": [0.36, 1.87, -6.2, -2.8, -0.3], "RPBE": [0.3, 1.81, -5.5, -2.2, 0.2], "bonds_at_the_saddle": "C–N 1.84 Å", "log10_prefactor": 13.7}, {"step": "CN* + H* → HCN*", "times": "13", "rev-vdW-DF2": [-0.02, 0.82, 4.6, 6.1, 7.2], "r²SCAN+rVV10": [0.11, 0.87, 4.0, 5.6, 6.8], "optB88-vdW": [-0.05, 0.84, 4.4, 5.9, 7.0], "RPBE": [-0.04, 0.81, 4.6, 6.1, 7.2], "bonds_at_the_saddle": "C–H 1.44 Å", "log10_prefactor": 13.3}, {"step": "HCN* → HCN(g)", "times": "13", "rev-vdW-DF2": [1.53, 1.53, 0.9, 3.6, 5.5], "r²SCAN+rVV10": [1.79, 1.79, -1.9, 1.4, 3.6], "optB88-vdW": [1.42, 1.42, 2.1, 4.7, 6.4], "RPBE": [0.79, 0.79, 8.8, 10.2, 11.1], "log10_prefactor": 17.1}, {"step": "2 H* → H2*, with no saddle by assumption", "times": "95/6", "values": "as above"}, {"step": "H2* → H2(g)", "times": "95/6", "values": "as above"}]}]}, "competing_reactions": {"fastest_steps_of_each_reactant_and_ligand": {"Rh(EtCp)(chd)*": [{"step": "Rh(EtCp)(chd)* → Rh(cyclo[C(CHCH3)CHCHCHCH])(chd)* + H*", "values": "as above"}, {"step": "Rh(EtCp)(chd)* → Rh(chd)* + (EtCp)*", "note": "Its top isn't a converged saddle, but is held where a learned potential's was.", "rev-vdW-DF2": [-2.06, 0.37, 9.2, 9.7, 10.2], "r²SCAN+rVV10": [-2.21, 0.36, 9.2, 9.8, 10.2], "optB88-vdW": [-2.06, 0.36, 9.2, 9.8, 10.2], "RPBE": [-1.63, 0.64, 6.2, 7.3, 8.1], "log10_prefactor": 13.0}, {"step": "Rh(EtCp)(chd)* → Rh(cyclo[CH2CHCHCHCHCH])(EtCp)* + H*", "rev-vdW-DF2": [-2.26, 0.77, 6.1, 7.3, 8.2], "r²SCAN+rVV10": [-2.59, 0.81, 5.6, 6.9, 7.8], "optB88-vdW": [-2.11, 0.76, 6.1, 7.3, 8.2], "RPBE": [-0.92, 7.7, 8.7, 9.3], "bonds_at_the_saddle": "C–H 1.48 Å", "log10_prefactor": 14.0}, {"step": "Rh(EtCp)(chd)* → Rh(EtCp)(chd)(g)", "rev-vdW-DF2": [1.5, 1.5, 1.8, 4.5, 6.4], "r²SCAN+rVV10": [1.91, 1.91, -2.6, 0.9, 3.3], "optB88-vdW": [1.52, 1.52, 1.6, 4.4, 6.3], "RPBE": [-0.54, 0.0, 13.0, 13.1, 13.1], "log10_prefactor": 17.7}], "NH3*": [{"step": "NH3* → NH3(g)", "rev-vdW-DF2": [1.14, 1.14, 4.3, 6.2, 7.5], "r²SCAN+rVV10": [1.26, 1.26, 3.0, 5.1, 6.5], "optB88-vdW": [1.13, 1.13, 4.4, 6.2, 7.5], "RPBE": [0.59, 0.59, 10.1, 11.0, 11.6], "log10_prefactor": 16.2}, {"step": "NH3* + NH* → 2 NH2*", "rev-vdW-DF2": [0.42, 1.15, 1.4, 3.3, 4.6], "r²SCAN+rVV10": [0.39, 1.19, 1.0, 2.9, 4.3], "optB88-vdW": [0.41, 1.15, 1.4, 3.3, 4.6], "RPBE": [0.48, 1.18, 1.1, 3.1, 4.4], "bonds_at_the_saddle": "N–H 1.21 Å, H–N 1.38 Å", "log10_prefactor": 13.4}, {"step": "NH3* + N* → NH2* + NH*", "values": "as above"}, {"step": "NH3* → NH2* + H*", "rev-vdW-DF2": [0.13, 1.37, -0.7, 1.6, 3.2], "r²SCAN+rVV10": [0.05, 1.38, -0.8, 1.5, 3.1], "optB88-vdW": [0.19, 1.42, -1.3, 1.1, 2.7], "RPBE": [0.29, 1.52, -2.3, 0.2, 2.0], "bonds_at_the_saddle": "N–H 1.43 Å", "log10_prefactor": 13.6}], "(EtCp)*": [{"step": "(EtCp)* → cyclo[C(CHCH3)CHCHCHCH]* + H*", "rev-vdW-DF2": [-0.46, 0.34, 10.3, 10.8, 11.2], "r²SCAN+rVV10": [-0.56, 0.31, 10.7, 11.1, 11.4], "optB88-vdW": [-0.39, 0.43, 9.4, 10.1, 10.5], "RPBE": [-0.27, 0.48, 8.9, 9.7, 10.2], "bonds_at_the_saddle": "C–H 1.42 Å", "log10_prefactor": 13.8}], "chd*": [{"step": "chd* → cyclo[CH2CHCHCHCHCH]* + H*", "rev-vdW-DF2": [-0.62, 0.29, 10.2, 10.7, 11.1], "r²SCAN+rVV10": [-0.73, 0.28, 10.3, 10.8, 11.1], "optB88-vdW": [-0.52, 0.32, 9.9, 10.4, 10.8], "RPBE": [-0.45, 0.31, 10.0, 10.5, 10.9], "bonds_at_the_saddle": "C–H 1.14 Å", "log10_prefactor": 13.3}, {"step": "chd* → chd(g)", "rev-vdW-DF2": [2.4, 2.4, -7.2, -2.7, 0.4], "r²SCAN+rVV10": [2.81, 2.81, -11.5, -6.3, -2.7], "optB88-vdW": [2.3, 2.3, -6.1, -1.9, 1.1], "RPBE": [0.7, 0.7, 11.0, 12.2, 13.1], "log10_prefactor": 18.4}]}, "the_precursor_alone": {"about": "One dose and purge of the precursor on the clean face at 400 °C, in rev-vdW-DF2's simulation.", "gases_given_off_less_taken_up_per_nm2": {"H2(g)": 8.4, "Rh(EtCp)(chd)(g)": -1.6, "C6H6(g)": 0.23, "chd(g)": 0.022}, "left_on_each_nm2": {"CCHCHC(C)CHC*": 2.4, "CCHCHC*": 0.47}, "one_of_its_routes": "Rh(EtCp)(chd)(g) → Rh(s) + C6H6(g) + CCHCHC(C)CHC* + 4 H2(g)", "steps": [{"step": "Rh(EtCp)(chd)(g) → Rh(EtCp)(chd)*", "values": "as above"}, {"step": "Rh(EtCp)(chd)* → Rh(cyclo[C(CHCH3)CHCHCHCH])(chd)* + H*", "values": "as above"}, {"step": "Rh(cyclo[C(CHCH3)CHCHCHCH])(chd)* → Rh(chd)* + cyclo[C(CHCH3)CHCHCHCH]*", "values": "as above"}, {"step": "Rh(chd)* → Rh(cyclo[CH2CHCHCHCHCH])* + H*", "values": "as above"}, {"step": "Rh(cyclo[CH2CHCHCHCHCH])* → Rh* + cyclo[CH2CHCHCHCHCH]*", "values": "as above"}, {"step": "cyclo[C(CHCH3)CHCHCHCH]* → cyclo[C(CHCH2)CHCHCHCH]* + H*", "values": "as above"}, {"step": "cyclo[C(CHCH2)CHCHCHCH]* → cyclo[C(CHCH)CHCHCHCH]* + H*", "values": "as above"}, {"step": "cyclo[C(CHCH)CHCHCHCH]* → cyclo[C(CHC)CHCHCHCH]* + H*", "values": "as above"}, {"step": "cyclo[C(CHC)CHCHCHCH]* → CHCHCHC(CH)CHC*", "values": "as above"}, {"step": "CHCHCHC(CH)CHC* → CCHCHC(CH)CHC* + H*", "values": "as above"}, {"step": "cyclo[CH2CHCHCHCHCH]* → C6H6* + H*", "values": "as above"}, {"step": "CCHCHC(CH)CHC* → CCHCHC(C)CHC* + H*", "values": "as above"}, {"step": "C6H6* → C6H6(g)", "rev-vdW-DF2": [2.39, 2.39, -7.8, -3.4, -0.4], "r²SCAN+rVV10": [2.81, 2.81, -12.3, -7.1, -3.5], "optB88-vdW": [2.21, 2.21, -5.9, -1.8, 1.0], "RPBE": [11.1, 12.2, 13.0], "log10_prefactor": 17.6}, {"step": "2 H* → H2*, with no saddle by assumption", "times": "4", "values": "as above"}, {"step": "H2* → H2(g)", "times": "4", "values": "as above"}, {"step": "Rh* → Rh(s)", "values": "as above"}]}, "by_thermodynamics": {"about": "Each reactant's most favourable overall reaction by itself or with the film, whatever its rate, among the calculated solids and this network's gases, by rev-vdW-DF2's free energy at 300 °C.", "Rh(EtCp)(chd)": {"reaction": "Rh(EtCp)(chd)(g) → Rh(s) + 35/4 C(s) + 17/4 CH4(g)", "electronic energy, and free energy at 200, 300 and 400 °C with each gas at 1 bar, in eV": {"rev-vdW-DF2": [-5.1, -7.24, -7.64, -8.02], "r²SCAN+rVV10": [-5.25, -7.4, -7.79, -8.17], "optB88-vdW": [-5.29, -7.44, -7.83, -8.21], "RPBE": [-4.25, -6.39, -6.79, -7.17]}, "agreement": "The functionals agree on the sign at 300 °C, where they differ by up to 1.04 eV, or 14% of its mean size."}, "NH3": {"reaction": "NH3(g) → 3/2 H2(g) + 1/2 N2(g)", "electronic energy, and free energy at 200, 300 and 400 °C with each gas at 1 bar, in eV": {"rev-vdW-DF2": [0.84, -0.01, -0.12, -0.24], "r²SCAN+rVV10": [0.99, 0.14, 0.03, -0.09], "optB88-vdW": [0.77, -0.08, -0.19, -0.31], "RPBE": [0.8, -0.05, -0.16, -0.28]}, "agreement": "The functionals disagree on the sign at 300 °C, where they differ by up to 0.22 eV, or 176% of its mean size."}}, "decomposition_in_the_gas": {"method": "Single points in Gaussian bases in our DFT code, on PBE0-D3(BJ) structures, for the single steps that a search with the learned potential OrbMol-v2 found likeliest. Saddles have transition-state theory's rates, and bonds that break without one a ceiling, from rejoining at every collision. The rates are for 10 Pa of the vapour in 100 Pa of N2, and are forward ones alone, so less is lost where the products rejoin. Surfaces, chains and routes of several steps aren't counted, and can be far faster. Against 5 measured rates of silanes' and aluminium alkyls' eliminations at high pressure, the rates were off by a mean factor of 18.1 in ωB97M-V, 19.8 in PBE0-D3(BJ) and 86.0 in r²SCAN-D4. As free-energy barriers, in ωB97M-V, 8 differences between them of over 0.2 eV (0.68 on average) were 29% off, and 100% had the right sign. So ωB97M-V missed our pass mark (tenfold, with differences under 50% off and 85% right in sign). No transition metal's rate was checked, nor the slowing at low pressure. These rates aren't in the simulation.", "Rh(EtCp)(chd)": {"fastest_at_400_°C": "Rh(EtCp)(chd) → Rh(EtCp) + chd", "doubts": ["A cyclic diene can pass its hydrogens to the metal and on to another ligand, or lose them as H2, in several steps, which the total lacks.", "Some of these results are doubtful; see the notes after them."], "log10 of a ceiling on the calculated channels' forward rate per second at 200, 300 and 400 °C": {"ωB97M-V": [-13.1, -7.1, -2.9], "PBE0-D3(BJ)": [-15.3, -8.9, -4.4], "r²SCAN-D4": [-17.5, -10.7, -6.0], "ωB97M(2)": [-20.3, -13.0, -7.9], "CCSD(T)": [-18.8, -11.8, -6.9]}, "notes_on_the_results": {"doubts": ["The fastest channel, Rh(EtCp)(chd) → Rh(EtCp) + chd, needs a change of spin, so its real rate may be lower by many powers of ten.", "ωB97M-V's energy of Rh(EtCp)(chd) → Rh(EtCp) + chd is 52 kJ/mol below CCSD(T)'s 373 (both electronic), so the main value is unsure."]}}, "NH3": {"fastest_at_400_°C": "NH3 → NH2 + H", "log10 of a ceiling on the calculated channels' forward rate per second at 200, 300 and 400 °C": {"ωB97M-V": [-38.2, -29.6, -23.6], "PBE0-D3(BJ)": [-36.8, -28.6, -22.7], "r²SCAN-D4": [-36.3, -28.1, -22.3], "ωB97M(2)": [-38.4, -29.8, -23.8], "CCSD(T)": [-37.9, -29.4, -23.5]}}}}, "simulated_growth": {"about": "Simulated every 25 °C. Growth is the metal's atoms a nm² in the last cycle, and counts from 0.15. It's unlimited, as in chemical vapour deposition, if it's over 30 or if a dose of the precursor by itself still deposits over a quarter as much after 200 to 1,900 s of it, on the shared steps, which lack any traps or routes that this cycle's add. That deposit may then still be changing, by tenfold or more. What one reactant deposits otherwise is named at about that share, and etching is a net loss of the metal. Such rates assume an endless supply of gas. Self-limited growth needn't be saturated, since the cycle may clear the residues that stop a reactant by itself. A window is where growth is self-limited, the metal's share of the deposit is within 9 at.% of the film's, the precursor doesn't go on depositing with its residues, and no foreign solid is named. One is named only if it's favoured at the end of every dose (in unlimited growth, of the precursor's), among the elements and the incomplete set of compounds, nearly all binary, that were calculated. The face also has to hold over one atom a nm² of each of its foreign elements, even if only in whole ligands, so a solid may be favoured within a window too. Of several, the one that gains most for each of its atoms is named, though another may be more stable. Where the cycles swing, and no solid passes that test in all of them, one that passes it in over half of them is named. All four functionals put every checked deposition from a halide, a carbonyl or RuO4 too far uphill, by about half of its enthalpy's mean size, so a lack of growth, or etching, may be false even where they agree.", "doubt": "The precursor's carbon has no sink in the model's main runs, so any that stays shuts the face, and limits the growth by assumption. A lack of deposition by the precursor alone, or a window's upper end, is therefore no sign that it's stable. In the other limit, if its carbon can also become graphite with no barrier, which may be too easy, the precursor alone first goes on depositing at 325 °C in rev-vdW-DF2. Only bare C atoms and chains become graphite, so any other fragments can jam the face, and delay that by over 100 K. At 375 °C in rev-vdW-DF2 the cycles don't settle, but swing, and their mean is given. Such swings need the model's uniform layer, and may not be real. Whether rev-vdW-DF2 has a window rests on which adsorbates are assumed to crowd each other.", "rev-vdW-DF2": {"outcomes": {"50 to 350 °C": "no growth of Rh, with solid C favoured", "375 °C": "self-limited growth, with solid C favoured", "400 to 650 °C": "self-limited growth"}, "°C": [100, 150, 200, 250, 300, 350, 400], "Rh in a cycle": [0, 0, 0, 0, 0, 0.032, 1.6], "Rh from the precursor alone, with no sink for its carbon": [0, 0, 0, 0, 0, 0, 0], "Rh from the precursor alone, if its residues can form solids, and its carbon graphite, with no barrier": [0, 0, 0, 0.007, 0, 3.3, 6.0], "where_the_layer_swings_from_cycle_to_cycle_so_that_the_last_ones'_mean_is_given": "375 °C", "C left in broken ligands by its first dose": [18, 18, 19, 19, 19, 19, 19], "at_350_°C_where_the_cycles_give_no_growth": {"left_on_each_nm2": {"N*": 5.7, "CCHCHC(C)CHC*": 2.0, "CCHCHC*": 1.0}, "most_limiting_step": "NH3* + N* → NH2* + NH*, in the dose and purge of NH3. Its barrier on the bare face is 1.18 eV. Made ten times faster both ways, it raises the growth a few cycles later from 0.032 to 0.051, the most of 30 tried that pile up no residue. Over the last 20 of 200 more cycles the mean growth is 0.051 with that haste, and 0.032 without."}}, "r²SCAN+rVV10": {"outcomes": {"50 to 375 °C": "no growth of Rh, with solid C favoured", "400 °C": "self-limited growth, with solid C favoured", "425 to 650 °C": "self-limited growth"}, "°C": [100, 150, 200, 250, 300, 350, 400], "Rh in a cycle": [0, 0, 0, 0, 0, 0.008, 0.17], "Rh from the precursor alone, with no sink for its carbon": [0, 0, 0, 0, 0, 0, 0], "Rh from the precursor alone, if its residues can form solids, and its carbon graphite, with no barrier": [0, 0, 0, 0, 0.017, 3.3, 3.7], "C left in broken ligands by its first dose": [19, 20, 20, 20, 20, 20, 20], "at_375_°C_where_the_cycles_give_no_growth": {"left_on_each_nm2": {"N*": 6.2, "CCHCHC*": 2.4, "CCHCHC(C)CHC*": 1.3, "CN*": 0.061}, "most_limiting_step": "NH3* + N* → NH2* + NH*, in the dose and purge of NH3. Its barrier on the bare face is 1.26 eV. Made ten times faster both ways, it raises the growth a few cycles later from 0.042 to 0.066, the most of 30 tried that pile up no residue. Over the last 20 of 200 more cycles the mean growth is 0.068 with that haste, and 0.042 without."}}, "optB88-vdW": {"outcomes": {"50 to 350 °C": "no growth of Rh, with solid C favoured", "375 °C": "self-limited growth, with solid C favoured", "400 to 650 °C": "self-limited growth"}, "°C": [100, 150, 200, 250, 300, 350, 400], "Rh in a cycle": [0, 0, 0, 0, 0, 0.05, 1.5], "Rh from the precursor alone, with no sink for its carbon": [0, 0, 0, 0, 0, 0, 0], "Rh from the precursor alone, if its residues can form solids, and its carbon graphite, with no barrier": [0, 0, 0, 0, 0, 3.4, 5.8], "C left in broken ligands by its first dose": [18, 18, 18, 18, 18, 18, 18], "at_350_°C_where_the_cycles_give_no_growth": {"left_on_each_nm2": {"N*": 5.7, "CCHCHC(C)CHC*": 2.1, "CCHCHC*": 0.75, "CN*": 0.088}, "most_limiting_step": "C* + N* → CN*, in the dose and purge of NH3. Its barrier on the bare face is 1.87 eV. Made ten times faster both ways, it raises the growth a few cycles later from 0.05 to 1.7, the most of 31 tried that pile up no residue. Over the last 20 of 200 more cycles the mean growth is 1.7 with that haste, and 0.05 without."}}, "RPBE": {"outcomes": {"50 to 650 °C": "no growth of Rh"}, "°C": [100, 150, 200, 250, 300, 350, 400], "Rh in a cycle": [0, 0, 0, 0, 0, 0, 0], "Rh from the precursor alone, with no sink for its carbon": [0, 0, 0, 0, 0, 0, 0], "Rh from the precursor alone, if its residues can form solids, and its carbon graphite, with no barrier": [0, 0, 0, 0, 0, 0, 0], "C left in broken ligands by its first dose": [0, 0, 0, 0, 0, 0, 0], "at_400_°C_where_the_cycles_give_no_growth": {"left_on_each_nm2": {"N*": 2.7}, "most_limiting_step": "Rh(EtCp)(chd)* → Rh(cyclo[C(CHCH3)CHCHCHCH])(chd)* + H*, in the dose and purge of Rh(EtCp)(chd). Its barrier on the bare face is 0.55 eV. Made ten times faster both ways, it raises the growth a few cycles later from 1.8e-07 to 1.3e-06, the most of 40 tried that pile up no residue. Over the last 20 of 200 more cycles the mean growth is 1.3e-06 with that haste, and 1.8e-07 without."}}, "rev-vdW-DF2, if every adsorbate crowds every other": {"50 to 650 °C": "no growth of Rh, with solid C favoured"}}, "one_simulated_cycle": {"about": "Cycle 4 of rev-vdW-DF2's simulation at 400 °C, on each nm². Only the largest amounts are given.", "doses": [{"dose": "Rh(EtCp)(chd)", "gases_given_off_less_taken_up": {"H2(g)": 8.4, "Rh(EtCp)(chd)(g)": -1.6, "HCN(g)": 0.33, "C6H6(g)": 0.24, "N2(g)": 0.096, "chd(g)": 0.024}, "left_after_its_purge": {"N*": 4.2, "CCHCHC(C)CHC*": 2.4, "CCHCHC*": 0.45, "CN*": 0.13}}, {"dose": "NH3", "gases_given_off_less_taken_up": {"H2(g)": 30, "NH3(g)": -24, "HCN(g)": 19, "N2(g)": 2.2}, "left_after_its_purge": {"N*": 4.8}}]}, "simulated_window_up_to_400_°C": {"rev-vdW-DF2": "400 °C", "r²SCAN+rVV10": "none", "optB88-vdW": "400 °C", "RPBE": "none", "agreement": "The functionals disagree on whether there is one.", "rev-vdW-DF2, if every adsorbate crowds every other": "none", "what the precursor's own deposition leaves of each window if its carbon can also become graphite with no barrier": {"rev-vdW-DF2": "none", "optB88-vdW": "none"}, "caveat": "Within rev-vdW-DF2's window, a long dose of the precursor by itself favours solid C. It might go on decomposing on that solid, which the model can't show, so a real window may end far lower.", "solids_within_a_cycle": "At 400 °C rev-vdW-DF2 favours solid C after Rh(EtCp)(chd), by 0.83 eV an atom. The model keeps such atoms on top, for another dose to remove, so a real film may be less pure, or that solid.", "self-limited growth, without the window's other conditions": {"rev-vdW-DF2": "375 to 400 °C", "r²SCAN+rVV10": "400 °C", "optB88-vdW": "375 to 400 °C", "RPBE": "none"}}}